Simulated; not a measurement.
{"material": "amorphous Sb₃₆Ge₂₈Se₃₆", "nominal_atomic_percent": {"Ge": 28.0, "Sb": 36.0, "Se": 36.0}, "how_its_cells_were_made": "A learned potential (a NEP) cooled 6 melts of about 100 atoms (starting temperature 1200 K) at 0.7 K/ps, under 0.3 GPa, and another, PET-MAD, annealed them. VASP, in r²SCAN+rVV10 without spin, then relaxed each glass's atoms and volume at 0 K. The melts were cooled under a load, which was chosen to bring six trial glasses near their measured densities. So fast a quench leaves more disorder than a real glass has, and the composition may really crystallise or unmix.", "cell": "Number 2 of 6. One cell's values scatter about the glass's.", "atoms_in_the_cell": {"Ge": 28, "Sb": 36, "Se": 36}, "structure": {"method": "A learned potential's quench, last relaxed in r²SCAN+rVV10 by our DFT code.", "cubic_cell_side_angstrom": 14.183, "positions_angstrom": {"Ge": [[2.46, 6.76, 13.07], [13.99, 5.31, 6.99], [13.43, 12.84, 4.05], [3.82, 11.11, 10.24], [9.02, 6.42, 0.75], [4.29, 7.82, 8.22], [3.45, 13.0, 11.92], [0.46, 5.23, 13.9], [11.96, 2.57, 3.97], [1.18, 9.41, 1.46], [6.87, 10.7, 6.78], [4.1, 1.92, 7.17], [7.52, 10.25, 3.35], [5.24, 8.71, 1.82], [4.97, 1.42, 3.89], [0.2, 7.78, 7.39], [3.6, 12.52, 1.79], [10.77, 8.36, 11.57], [10.59, 5.32, 7.54], [9.02, 1.15, 2.61], [0.76, 2.82, 13.24], [11.56, 0.21, 4.65], [8.38, 5.76, 10.6], [1.62, 7.12, 2.38], [13.06, 7.94, 10.54], [6.12, 14.09, 9.64], [12.61, 7.82, 0.62], [2.12, 0.42, 10.42]], "Sb": [[12.16, 0.17, 7.24], [6.13, 4.43, 13.56], [5.84, 9.31, 9.85], [6.83, 3.97, 2.22], [8.37, 7.59, 12.59], [1.79, 13.12, 14.09], [13.1, 10.79, 2.23], [5.94, 13.92, 12.46], [11.62, 11.82, 9.85], [5.24, 7.73, 4.9], [1.9, 7.59, 9.49], [8.0, 11.52, 11.4], [13.43, 10.52, 11.69], [9.94, 4.32, 4.34], [1.13, 9.39, 5.45], [3.24, 13.6, 4.26], [0.87, 0.65, 3.36], [8.69, 0.35, 8.69], [2.53, 2.96, 11.18], [2.33, 1.62, 0.89], [13.33, 11.79, 6.53], [8.24, 10.29, 13.99], [4.48, 2.17, 13.12], [2.33, 14.06, 7.68], [5.36, 7.48, 12.01], [6.17, 12.57, 1.09], [8.43, 2.73, 13.1], [10.86, 10.3, 5.95], [12.31, 0.06, 0.79], [12.72, 1.55, 12.44], [3.27, 4.33, 6.23], [5.65, 5.8, 7.06], [10.04, 3.69, 10.97], [0.22, 3.18, 5.02], [8.98, 13.64, 4.72], [9.88, 13.7, 11.22]], "Se": [[3.22, 10.24, 2.6], [6.3, 11.92, 4.63], [4.06, 9.49, 6.46], [9.71, 9.94, 10.02], [3.63, 6.57, 1.15], [1.71, 9.13, 13.33], [12.48, 5.97, 13.12], [5.59, 10.03, 13.82], [7.18, 6.62, 2.3], [1.81, 4.76, 8.42], [9.71, 13.97, 0.65], [0.07, 1.78, 7.26], [12.51, 2.51, 1.61], [11.46, 9.78, 13.43], [11.25, 6.32, 5.5], [6.5, 0.94, 2.01], [12.39, 8.72, 8.24], [13.92, 14.1, 10.79], [9.91, 11.44, 3.62], [4.59, 12.57, 8.32], [0.12, 5.32, 2.15], [9.16, 11.74, 7.33], [9.6, 3.3, 6.72], [10.6, 7.57, 2.05], [7.73, 8.69, 5.4], [1.71, 10.33, 9.44], [2.18, 7.02, 4.67], [7.92, 2.6, 9.88], [9.03, 6.83, 8.56], [13.01, 8.95, 4.05], [6.14, 1.45, 5.97], [9.59, 4.09, 0.89], [5.02, 2.07, 9.35], [12.47, 4.87, 8.88], [4.32, 3.67, 3.3], [5.95, 5.41, 10.45]]}}, "density": {"method": "The volume that VASP's r²SCAN+rVV10 gave after the learned potential's quench.", "known_error": "It was about 4% under the measured density in 32 chalcogenide glasses and films.", "g_per_cm3": 5.39}, "thermal_conductivity": {"method": "Calculated by the harmonic theory of Allen and Feldman, in r²SCAN+rVV10 without spin, by our plane-wave PAW DFT code. That relaxed the cell's atoms again at its volume, to 0.003 eV/Å, and found its force constants by perturbation theory, at 300 eV and Γ. They were interpolated to 4×4×4 wavevectors. The long-ranged forces of the Born charges are left out in this cell, where the filled and empty levels at that k-point, which may be a defect's, lie within 0.5 eV, and the levels there are smeared by 0.05 eV. A mode's diffusivity sums its couplings to the others by the heat flux, and we gave that sum's delta function a Gaussian's standard deviation of 0.38 meV, which is four spacings of the lower half of the modes. The modes have Bose–Einstein statistics, and the structure is frozen at every temperature. Anharmonicity, the long free paths of sound waves, any electrons' heat and a film's interfaces are left out.", "known_error": "It usually reads low, and it failed its check on changes. For about 35 chalcogenide glasses and films at room temperature, it gave a median of about 0.75 of the measured value, and 0.6 to 1.15 for eight in ten. Most bulk selenides read about 0.7, as did Ge₂Sb₂Te₅, the best-measured film, while one laboratory's films and two Te-rich glasses mostly read high. It followed the changes among bulk Ge–Ga–Se glasses, but among like tellurides it did worse than assuming none. Other temperatures are unchecked, and many such glasses soften or crystallise below 600 K.", "at_300_k_w_per_m_k": 0.173, "along_x_y_and_z_at_300_k_w_per_m_k": [0.17, 0.18, 0.171], "by_temperature_w_per_m_k": {"100 K": 0.159, "150 K": 0.167, "200 K": 0.171, "250 K": 0.172, "300 K": 0.173, "400 K": 0.174, "500 K": 0.175, "600 K": 0.175}}, "run_times": ["r²SCAN+rVV10 relaxation, perturbation theory and Allen–Feldman sums in our DFT code (100 atoms): 980 s on 16 vCPUs (AMD EPYC)."]}